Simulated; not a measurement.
{"formula": "MgZn2N2", "space_group": "P-3m1", "property": "point defect", "of": {"defect": "N on Zn's site"}, "method": {"name": "HSE06 supercell at one k-point, with the atoms held where r²SCAN left them after a search in PBEsol, and corrected for its size", "program": "VASP 6.6.1, with our DFT code for the band gap and the permittivities, and pydefect 0.10.1 for the correction"}, "notes": ["Charges from +3 to −3 were calculated, in a supercell of 90 atoms whose images lie 9.9 Å apart. There, at one mean-value k-point, away from Γ, VASP relaxed 30 defect structures with PBEsol, and then, with r²SCAN, the best at each charge that the defect held. A relaxation stops, often at its first step in the second functional, once it is predicted to gain under 4 meV more in the first or 8 meV in the second, and that gain is counted. One that runs out of steps may have up to 50 meV left. The size correction (after Kumagai and Oba) uses a static permittivity of 18 to 59 by axis.", "Each charge's spin was chosen at a k-point that splits degenerate levels, and in PBEsol unless another came close there, so a higher one may be the true one. Only the nearest neighbours are listed, so longer bonds may be left out."], "caution": "Some of these results are doubtful; see the notes after them.", "values": {"host_band_gap_eV": 1.45, "stable_charges": [3, 0, -1, -2], "further_charges_may_be_stable": true, "transition_levels": [{"charges": "+3/0", "above_valence_band_eV": 0.51, "below_conduction_band_eV": 0.94}, {"charges": "0/-1", "above_valence_band_eV": 0.81, "below_conduction_band_eV": 0.64}, {"charges": "-1/-2", "above_valence_band_eV": 1.38, "below_conduction_band_eV": 0.07}]}, "structure": {"cell": {"a": 3.309, "c": 5.73}, "sites": [["Mg", "1a", 0, 0, 0], ["Zn", "2d", "1/3", "2/3", 0.3476], ["N", "2d", "1/3", "2/3", 0.7665]], "relaxed_in": "r²SCAN", "starting_structure": "a calculated one from the Alexandria database"}, "ground_state": {"method": "r²SCAN", "program": "our DFT code", "energy_above_hull_meV_per_atom": 30, "magnetic_order": "none"}, "notes_on_the_results": {"notes": ["VASP then ran HSE06 on seven of the defect's structures and on the perfect cell, with the atoms held. Those are the states that were stable in r²SCAN or might become so, and the hybrid hasn't tested any other charge. The valence-band top is the perfect cell's highest level, moved by r²SCAN's step from its k-point to the true top, and the gap of 1.5 eV is HSE06's by our DFT code.", "As the Fermi level rises through the gap, the defect's charge goes from +3 to 0, then −1, then −2. (+3/0) lies 0.51 eV above the valence-band top and 0.94 eV below the conduction-band bottom. It takes more than one electron at once (negative U), and there the charge +2 lies 0.46 eV higher and +1 lies 0.06 eV higher. (0/−1) lies 0.81 eV above the valence-band top and 0.64 eV below the conduction-band bottom. (−1/−2) lies 1.38 eV above the valence-band top and 0.07 eV below the conduction-band bottom.", "Counting from the valence-band top, the study from r²SCAN's energies, in the same gap, has (+3/0) at 0.42 eV; (0/−1) at 0.87 eV.", "At a charge of +3, it has 3 N at 1.37 Å, where Zn had 4 N at 2.02 to 2.40 Å (of which 1 N is now 3.06 Å away), and lies 0.5 Å off the site. At a charge of 0, with one unpaired electron and 73% of the atoms' spin on two N, it has 1 N at 1.20 Å, where Zn had 4 N at 2.02 to 2.40 Å (of which 3 N are now 2.81 to 3.76 Å away), and lies 1.6 Å off the site, and one Mg atom has moved 1.0 Å towards the defect's site. At a charge of −1, with two unpaired electrons and 73% of the atoms' spin on two N, it has 1 N at 1.30 Å, where Zn had 4 N at 2.02 to 2.40 Å (of which 3 N are now 2.92 to 3.88 Å away), and lies 1.7 Å off the site, and one Mg atom has moved 1.2 Å towards the defect's site. At a charge of −2, with one unpaired electron and 72% of the atoms' spin on two N, it has 1 N at 1.38 Å, where Zn had 4 N at 2.02 to 2.40 Å (of which 3 N are now 2.98 to 4.03 Å away), and lies 1.9 Å off the site, and one Mg atom has moved 1.3 Å towards the defect's site.", "At a charge of −1, HSE06 leaves a force of 1.9 eV/Å, net of any in the perfect cell, on an atom, so that state might gain up to some tenths of an eV by relaxing.", "That near the conduction-band bottom, and at so high a charge, (−1/−2) may not lie in the gap at all, given the error of the correction for the cell's size.", "The remaining notes are on the crystal's structure and ground state.", "At its size, the gap in r²SCAN is typically 20 to 40% too narrow, by our tests, and can be under half the real one."], "on_the_method": {"known_error": "This sort of defect wasn't checked systematically, but donors' levels deeper than 0.1 eV were 0.3 eV from measured ones on average, and anion vacancies' 0.5 eV."}}, "run_times": {"this_property": ["Our DFT code, r²SCAN single point (5 atoms, 196 k-points): 4 s on 4 vCPUs (AMD EPYC).", "Our DFT code, HSE06 single point (5 atoms, 320 k-points): 12 s on 16 vCPUs (AMD EPYC).", "Our DFT code, r²SCAN single point with band energies (5 atoms, 375 k-points, bands at 4 k-points): 5 s on 4 vCPUs (AMD EPYC).", "Our DFT code, r²SCAN DFPT Γ-point phonons, permittivity and Born charges with their ground state (5 atoms, 847 k-points, further k-points of its own for the field's response): 34 s on 4 vCPUs (Intel Xeon 6975P-C).", "pydefect, finite-size charge corrections, 44 runs: 2 to 3 s each on 4 vCPUs, summing to 1.8 min.", "Its runs, timed or not, include those on the perfect crystal, and the semilocal search for the defect's structures."]}}